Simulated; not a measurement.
{"formula": "Ag3Zn8", "space_group": "C2/m", "property": "electric field gradients and quadrupole couplings", "method": {"name": "r²SCAN", "program": "dft", "known_error": "In our tests on 74 crystals, 83 quadrupole couplings of various elements lay typically 10% from the measured ones, and within 25% four times in five, though small ones can be far off."}, "caution": "Some of these results are doubtful; see the notes after them.", "values": {"sites": null}, "structure": {"cell": {"a": 8.761, "b": 3.87, "c": 9.947, "beta": 104.67}, "sites": [["Ag", "2a", 0, 0, 0], ["Ag", "4i", 0.0918, 0, 0.6416], ["Zn", "4i", 0.1838, 0, 0.2727], ["Zn", "4i", 0.2733, 0, 0.9113], ["Zn", "4i", 0.3613, 0, 0.5461], ["Zn", "4i", 0.4566, 0, 0.1821]], "relaxed_in": "r²SCAN", "starting_structure": "a calculated one from the Alexandria database"}, "ground_state": {"method": "r²SCAN", "program": "dft", "energy_above_hull_meV_per_atom": 36, "magnetic_order": "none"}, "notes_on_the_results": {"notes": ["The gradients are for atoms at rest. Vzz is the tensor's principal value of largest size, in 10²¹ V/m², and η its asymmetry. C_Q is the size of eQVzz/h, for ⁶⁷Zn, which has spin 5/2 and Q = +122 mb (Stone, IAEA, INDC(NDS)-0833, 2021). A site's number counts its element's sites in the structure's order. None is given as a value, since a gradient at Zn didn't settle.", "At Zn1, Vzz = −0.77 at 47° to its shortest bond (to Ag) and η = 0.56, so ⁶⁷Zn has C_Q = 2.28 MHz and its highest NQR line at 0.650 MHz. A coarser mesh of k-points changes it by 14%.", "The gradient at Zn2 didn't settle, since its Vzz of about +0.11 changes by 0.07 on a coarser mesh of k-points.", "At Zn3, Vzz = +0.46 towards a neighbouring Zn and η = 0.30, so ⁶⁷Zn has C_Q = 1.34 MHz and its highest NQR line at 0.396 MHz. A coarser mesh of k-points changes it by 22%.", "At Zn4, Vzz = +1.50 at 89° to its shortest bond (to Ag) and η = 0.19, so ⁶⁷Zn has C_Q = 4.43 MHz and its highest NQR line at 1.32 MHz. A coarser mesh of k-points changes it by 7%.", "Vzz at other sites: Ag1 −1.90, Ag2 −1.13.", "At another element's site that isn't called unsure, a coarser mesh of k-points may change the gradient by up to a quarter, or by 0.04 × 10²¹ V/m² where it is small."]}, "run_times": {"this_property": ["r²SCAN single point with electric field gradients, 2 runs (11 atoms): 14 s (540 k-points) and 20 s (1,200 k-points) on 16 vCPUs (AMD EPYC)."]}}